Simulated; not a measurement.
{"formula": "C7H6N4Zn", "space_group": "C2/c", "property": "point defect", "of": {"defect": "H vacancy", "site": ["H", "8f", 0.0128, 0.2358, 0.8813]}, "method": {"name": "HSE06 supercell at one k-point, with the atoms held where r²SCAN+rVV10 left them after a search in PBEsol, and corrected for its size", "program": "VASP 6.6.1, with our DFT code for the band gap and the permittivities, and pydefect 0.10.1 for the correction"}, "notes": ["Only the nearest neighbours are listed, so longer bonds may be left out.", "The remaining notes are on the crystal's structure and ground state.", "The gap in r²SCAN+rVV10 is typically 20 to 30% too narrow, by our tests."], "caution": "Some of these results are doubtful; see the notes after them.", "values": {"host_band_gap_eV": 5.19, "stable_charges": [1, 0, -1], "transition_levels": [{"charges": "+1/0", "above_valence_band_eV": 1.26, "below_conduction_band_eV": 3.93}, {"charges": "0/-1", "above_valence_band_eV": 4.29, "below_conduction_band_eV": 0.9}]}, "structure": {"cell": {"a": 9.575, "b": 14.187, "c": 7.054, "beta": 118.6}, "sites": [["Zn", "4e", 0, 0.0217, 0.25], ["C", "4e", 0, 0.7179, 0.25], ["C", "8f", 0.1469, 0.3407, 0.8223], ["C", "8f", 0.2166, 0.4009, 0.9999], ["C", "8f", 0.2445, 0.3495, 0.7278], ["N", "8f", 0.1353, 0.0904, 0.1579], ["N", "8f", 0.1538, 0.0582, 0.9901], ["H", "8f", 0.0128, 0.2358, 0.8813], ["H", "8f", 0.1804, 0.4171, 0.12], ["H", "8f", 0.2337, 0.317, 0.5827]], "relaxed_in": "r²SCAN+rVV10", "starting_structure": "a measured one from the Crystallography Open Database"}, "ground_state": {"method": "r²SCAN+rVV10", "program": "our DFT code", "energy_above_hull_meV_per_atom": 208, "magnetic_order": "none"}, "notes_on_the_results": {"notes": ["Charges from +3 to −1 were calculated, in a supercell of 72 atoms whose images lie 9.5 Å apart. There, at one mean-value k-point, away from Γ, VASP relaxed ten defect structures with PBEsol, and then, with r²SCAN+rVV10, the best at each charge that the defect held. A relaxation stops, often at its first step in the second functional, once it is predicted to gain under 4 meV more in the first or 8 meV in the second, and that gain is counted. One that runs out of steps may have up to 50 meV left. The size correction (after Kumagai and Oba) uses a static permittivity of 2.8 to 3.2 by axis. Of three sites it is on the one that is lowest at a charge of +1, by 2.68 and 2.80 eV in PBEsol. Its other charges were started only there, and on another site its levels may differ.", "VASP then ran HSE06 on three of the defect's structures and on the perfect cell, with the atoms held. Those are the states that were stable in r²SCAN or might become so, and the hybrid hasn't tested any other charge. The valence-band top is the perfect cell's highest level, moved by r²SCAN's step from its k-point to the true top, and the gap of 5.2 eV is HSE06's by our DFT code.", "As the Fermi level rises through the gap, the defect's charge goes from +1 to 0, then −1. (+1/0) lies 1.26 eV above the valence-band top and 3.93 eV below the conduction-band bottom. (0/−1) lies 4.29 eV above the valence-band top and 0.90 eV below the conduction-band bottom.", "Counting from the valence-band top, the study from r²SCAN+rVV10's energies, in the same gap, has (+1/0) at 1.16 eV; (0/−1) at 4.23 eV.", "At a charge of +1, one H atom nearby moves 1.4 Å away from the site, and then has 1 C at 1.09 Å, while 2 other H atoms move 1.0 to 1.3 Å. At a charge of 0, with one unpaired electron and 48% of the atoms' spin on one C, one H atom nearby moves 1.2 Å, and then has 1 C at 1.08 Å, while 3 other H atoms move 0.6 to 1.1 Å. At a charge of −1, one H atom nearby moves 1.0 Å away from the site, and then has 1 C at 1.09 Å, while 4 other H atoms move 0.7 to 0.9 Å.", "HSE06 often makes so wide a gap too narrow, by a few tenths of an eV or, in the widest, by over 2 eV, so levels may lie further from one edge or both than is given, and one just inside the true gap may be missed."], "on_the_method": {"known_error": "This sort of defect wasn't checked systematically, but donors' levels deeper than 0.1 eV were 0.3 eV from measured ones on average, and anion vacancies' 0.5 eV."}}, "run_times": {"this_property": ["Our DFT code, r²SCAN single point (36 atoms, 24 k-points): 14 s on 4 vCPUs (AMD EPYC).", "Our DFT code, r²SCAN single point (36 atoms, 96 k-points): 9 s on 16 vCPUs (AMD EPYC).", "Our DFT code, r²SCAN single point with band energies, 2 runs (36 atoms, 24 k-points): 8 s (bands at 28 k-points) and 24 s (bands at 66 k-points) on 16 vCPUs.", "Our DFT code, HSE06 single point with band energies (36 atoms, 16 k-points, bands at 1 k-point): 1.8 min on 16 vCPUs (Intel Xeon).", "Our DFT code, r²SCAN single point with band energies (36 atoms, 54 k-points, bands at 4 k-points): 10 s on 16 vCPUs (Intel Xeon).", "Our DFT code, r²SCAN DFPT Γ-point phonons, permittivity and Born charges with their ground state (36 atoms, 24 k-points, further k-points of its own for the field's response): 1.8 min on 16 vCPUs (Intel Xeon).", "pydefect, finite-size charge corrections, 11 runs: 2 to 4 s each on 4 vCPUs (AMD EPYC), summing to 29 s.", "Its runs, timed or not, include those on the perfect crystal, and the semilocal search for the defect's structures."]}}